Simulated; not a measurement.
{"material": "amorphous La₀.₆Nb₀.₄O₁.₉ on GaN", "family": "amorphous insulators on GaN and silicon carbide", "design": {"channel": "GaN", "host": "La", "guest": "Nb", "share": 0.4, "nitrogen": 0}, "what": "one periodic stack of amorphous La₀.₆Nb₀.₄O₁.₉ and GaN(0001), with two interfaces", "formula": "Ga120La20Nb14H18N120O74", "method": "Quenched from the melt with the learned potential PET-MAD, and partly relaxed in r²SCAN with the channel's inner planes held. The barriers use this stack's line-up, HSE06 edges for the channel, and dielectric-dependent PBE0 edges for the vibrating glass. The channel is two mirrored halves, whose backs are capped with hydrogen and face each other across a gap.", "check_against_measurements": {"summary": "Barriers for holes were compared with 18 photoemission values from three groups, mostly of simple oxides on GaN. A change of insulator within one group's values was 0.63 eV off, against 1.03 eV for predicting no change, but among the metal oxides alone it was hardly better than predicting no change. Barriers for electrons failed the same check (1.6 eV off, no better than no change), and oxynitrides, the interface's own dipole and the other properties are unchecked.", "properties": {"barrier for holes": {"bar": "missed, with an error in a change of 0.63 eV, where 0.5 was allowed and predicting no change gives 1.03", "least_change_taken_as_resolved": "0.65 eV"}}, "failed": {"barrier for electrons": "an error in a change of 1.63 eV, against a bar of 0.50 and 1.60 for predicting no change"}}, "known_limit": "Against 12 measured cases on GaN and SiC, ten of this method's conduction edges were within about 0.8 eV, as often high as low. MgO's was about 3 eV too low, and that of an oxide of Al and Ti 1.5 eV too high. So a change in the barrier for electrons between insulators was no better than predicting none.", "caveats": ["By our own rule, a cell is partly crystallised if its cations' strongest Bragg peak is over half a perfect crystal's. Glassy ones have 0.15 to 0.4 of it, and some lie between.", "The hybrid's gaps of these glasses can miss those of real films by about 2 eV either way. Silica's is 9.9 eV against a measured 8.9 (Afanas'ev and Stesmans, 2000), and MgO's barriers on GaN are 2.3 eV for holes and 0.1 for electrons, against a measured 1.2 and 2.8 (Supardan and colleagues, 2019)."], "against_photoemission": "This very pair wasn't compared. In the check's La₂O₃ on GaN, the barrier for holes is 0.97 eV below one group's measured value. This design may miss by another amount.", "quench_ps": 14.1, "partly_crystallised": false, "strongest_bragg_peak_of_the_cations": 0.372, "barriers_ev": {"electrons": 1.407, "holes": 0.825}, "r2scan_gap_at_one_k_point_ev": 2.131, "largest_force_left_ev_angstrom": 0.665, "structure_from_learned_potential": {"lattice_angstrom": [[9.567, 5.524, 0.0], [-9.567, 5.524, 0.0], [0.0, 0.0, 46.587]], "sites_fractional": [["Ga", 0.9996, 0.4961, 0.5941], ["Ga", 0.1651, 0.8293, 0.6021], ["Ga", 0.9946, 0.9979, 0.6024], ["Ga", 0.1722, 0.3355, 0.6052], ["Ga", 0.3323, 0.6638, 0.6011], ["Ga", 0.3278, 0.1607, 0.6002], ["Ga", 0.5041, 0.4946, 0.601], ["Ga", 0.6648, 0.829, 0.6014], ["Ga", 0.5024, 0.0005, 0.6008], ["Ga", 0.666, 0.3294, 0.6024], ["Ga", 0.8347, 0.67, 0.604], ["Ga", 0.8364, 0.1645, 0.6023], ["N", 0.166, 0.6641, 0.5872], ["N", 0.3319, 0.9956, 0.5883], ["N", 0.1627, 0.1655, 0.5891], ["N", 0.3371, 0.4991, 0.5889], ["N", 0.499, 0.8316, 0.5882], ["N", 0.4987, 0.3258, 0.5876], ["N", 0.6684, 0.6631, 0.5881], ["N", 0.8294, 0.9966, 0.5877], ["N", 0.6694, 0.1662, 0.5884], ["N", 0.8324, 0.5001, 0.5897], ["N", 0.0014, 0.8334, 0.5889], ["N", 0.0053, 0.3321, 0.5883], ["Ga", 0.1684, 0.6682, 0.5452], ["Ga", 0.3332, 0.9995, 0.5462], ["Ga", 0.1656, 0.1666, 0.5468], ["Ga", 0.3335, 0.4992, 0.5468], ["Ga", 0.5005, 0.8333, 0.5462], ["Ga", 0.4997, 0.3323, 0.546], ["Ga", 0.667, 0.6664, 0.5464], ["Ga", 0.8328, 0.9994, 0.5463], ["Ga", 0.6673, 0.1667, 0.5465], ["Ga", 0.8311, 0.5004, 0.5461], ["Ga", 0.0001, 0.8336, 0.5468], ["Ga", 0.0011, 0.331, 0.5458], ["N", 0.0, 0.5, 0.5328], ["N", 0.1667, 0.8333, 0.5328], ["N", 0.0, 0.0, 0.5328], ["N", 0.1667, 0.3333, 0.5328], ["N", 0.3333, 0.6667, 0.5328], ["N", 0.3333, 0.1667, 0.5328], ["N", 0.5, 0.5, 0.5328], ["N", 0.6667, 0.8333, 0.5328], ["N", 0.5, 0.0, 0.5328], ["N", 0.6667, 0.3333, 0.5328], ["N", 0.8333, 0.6667, 0.5328], ["N", 0.8333, 0.1667, 0.5328], ["Ga", 0.0, 0.5, 0.4908], ["Ga", 0.1667, 0.8333, 0.4908], ["Ga", 0.0, 0.0, 0.4908], ["Ga", 0.1667, 0.3333, 0.4908], ["Ga", 0.3333, 0.6667, 0.4908], ["Ga", 0.3333, 0.1667, 0.4908], ["Ga", 0.5, 0.5, 0.4908], ["Ga", 0.6667, 0.8333, 0.4908], ["Ga", 0.5, 0.0, 0.4908], ["Ga", 0.6667, 0.3333, 0.4908], ["Ga", 0.8333, 0.6667, 0.4908], ["Ga", 0.8333, 0.1667, 0.4908], ["N", 0.1667, 0.6667, 0.477], ["N", 0.3333, 1.0, 0.477], ["N", 0.1667, 0.1667, 0.477], ["N", 0.3333, 0.5, 0.477], ["N", 0.5, 0.8333, 0.477], ["N", 0.5, 0.3333, 0.477], ["N", 0.6667, 0.6667, 0.477], ["N", 0.8333, 1.0, 0.477], ["N", 0.6667, 0.1667, 0.477], ["N", 0.8333, 0.5, 0.477], ["N", 0.0, 0.8333, 0.477], ["N", 1.0, 0.3333, 0.477], ["Ga", 0.1667, 0.6667, 0.435], ["Ga", 0.3333, 1.0, 0.435], ["Ga", 0.1667, 0.1667, 0.435], ["Ga", 0.3333, 0.5, 0.435], ["Ga", 0.5, 0.8333, 0.435], ["Ga", 0.5, 0.3333, 0.435], ["Ga", 0.6667, 0.6667, 0.435], ["Ga", 0.8333, 1.0, 0.435], ["Ga", 0.6667, 0.1667, 0.435], ["Ga", 0.8333, 0.5, 0.435], ["Ga", 0.0, 0.8333, 0.435], ["Ga", 1.0, 0.3333, 0.435], ["N", 0.0, 0.5, 0.4213], ["N", 0.1667, 0.8333, 0.4213], ["N", 0.0, 0.0, 0.4213], ["N", 0.1667, 0.3333, 0.4213], ["N", 0.3333, 0.6667, 0.4213], ["N", 0.3333, 0.1667, 0.4213], ["N", 0.5, 0.5, 0.4213], ["N", 0.6667, 0.8333, 0.4213], ["N", 0.5, 0.0, 0.4213], ["N", 0.6667, 0.3333, 0.4213], ["N", 0.8333, 0.6667, 0.4213], ["N", 0.8333, 0.1667, 0.4213], ["Ga", 0.0, 0.5, 0.3793], ["Ga", 0.1667, 0.8333, 0.3793], ["Ga", 0.0, 0.0, 0.3793], ["Ga", 0.1667, 0.3333, 0.3793], ["Ga", 0.3333, 0.6667, 0.3793], ["Ga", 0.3333, 0.1667, 0.3793], ["Ga", 0.5, 0.5, 0.3793], ["Ga", 0.6667, 0.8333, 0.3793], ["Ga", 0.5, 0.0, 0.3793], ["Ga", 0.6667, 0.3333, 0.3793], ["Ga", 0.8333, 0.6667, 0.3793], ["Ga", 0.8333, 0.1667, 0.3793], ["N", 0.1667, 0.6667, 0.3655], ["N", 0.3333, 1.0, 0.3655], ["N", 0.1667, 0.1667, 0.3655], ["N", 0.3333, 0.5, 0.3655], ["N", 0.5, 0.8333, 0.3655], ["N", 0.5, 0.3333, 0.3655], ["N", 0.6667, 0.6667, 0.3655], ["N", 0.8333, 1.0, 0.3655], ["N", 0.6667, 0.1667, 0.3655], ["N", 0.8333, 0.5, 0.3655], ["N", 0.0, 0.8333, 0.3655], ["N", 1.0, 0.3333, 0.3655], ["H", 0.3333, 1.0, 0.3436], ["H", 0.1667, 0.1667, 0.3436], ["H", 0.3333, 0.5, 0.3436], ["H", 0.5, 0.8333, 0.3436], ["H", 0.6667, 0.6667, 0.3436], ["H", 0.6667, 0.1667, 0.3436], ["H", 0.8333, 0.5, 0.3436], ["H", 0.0, 0.8333, 0.3436], ["H", 1.0, 0.3333, 0.3436], ["Ga", 0.9998, 0.4975, 0.0094], ["Ga", 0.1574, 0.8241, 0.9995], ["Ga", 0.9949, 0.9999, 0.9996], ["Ga", 0.1634, 0.3291, 0.0007], ["Ga", 0.3327, 0.6683, 0.0003], ["Ga", 0.3282, 0.1658, 0.9969], ["Ga", 0.4963, 0.4991, 0.9998], ["Ga", 0.6631, 0.8406, 0.9992], ["Ga", 0.5001, 0.0046, 0.0013], ["Ga", 0.6645, 0.3335, 0.9971], ["Ga", 0.8326, 0.6712, 0.9985], ["Ga", 0.8318, 0.177, 0.0013], ["N", 0.1675, 0.6653, 0.0152], ["N", 0.3267, 0.9979, 0.0117], ["N", 0.1652, 0.1641, 0.0137], ["N", 0.3302, 0.5001, 0.0131], ["N", 0.496, 0.8354, 0.0144], ["N", 0.4969, 0.3319, 0.0122], ["N", 0.6629, 0.6691, 0.0122], ["N", 0.83, 0.0056, 0.0134], ["N", 0.6629, 0.1715, 0.0145], ["N", 0.8317, 0.5005, 0.0129], ["N", 0.9958, 0.8336, 0.0141], ["N", 0.0042, 0.3339, 0.0165], ["Ga", 0.1692, 0.6689, 0.0572], ["Ga", 0.3323, 0.0004, 0.0548], ["Ga", 0.1669, 0.1656, 0.0554], ["Ga", 0.333, 0.5, 0.0555], ["Ga", 0.5003, 0.8339, 0.056], ["Ga", 0.4991, 0.3324, 0.0548], ["Ga", 0.6661, 0.6673, 0.055], ["Ga", 0.8331, 0.0003, 0.0554], ["Ga", 0.6662, 0.1677, 0.056], ["Ga", 0.8303, 0.4999, 0.0561], ["Ga", 0.9993, 0.8336, 0.0555], ["Ga", 0.0009, 0.3313, 0.0578], ["N", 0.0, 0.5, 0.0695], ["N", 0.1667, 0.8333, 0.0695], ["N", 0.0, 0.0, 0.0695], ["N", 0.1667, 0.3333, 0.0695], ["N", 0.3333, 0.6667, 0.0695], ["N", 0.3333, 0.1667, 0.0695], ["N", 0.5, 0.5, 0.0695], ["N", 0.6667, 0.8333, 0.0695], ["N", 0.5, 0.0, 0.0695], ["N", 0.6667, 0.3333, 0.0695], ["N", 0.8333, 0.6667, 0.0695], ["N", 0.8333, 0.1667, 0.0695], ["Ga", 0.0, 0.5, 0.1115], ["Ga", 0.1667, 0.8333, 0.1115], ["Ga", 0.0, 0.0, 0.1115], ["Ga", 0.1667, 0.3333, 0.1115], ["Ga", 0.3333, 0.6667, 0.1115], ["Ga", 0.3333, 0.1667, 0.1115], ["Ga", 0.5, 0.5, 0.1115], ["Ga", 0.6667, 0.8333, 0.1115], ["Ga", 0.5, 0.0, 0.1115], ["Ga", 0.6667, 0.3333, 0.1115], ["Ga", 0.8333, 0.6667, 0.1115], ["Ga", 0.8333, 0.1667, 0.1115], ["N", 0.1667, 0.6667, 0.1252], ["N", 0.3333, 1.0, 0.1252], ["N", 0.1667, 0.1667, 0.1252], ["N", 0.3333, 0.5, 0.1252], ["N", 0.5, 0.8333, 0.1252], ["N", 0.5, 0.3333, 0.1252], ["N", 0.6667, 0.6667, 0.1252], ["N", 0.8333, 1.0, 0.1252], ["N", 0.6667, 0.1667, 0.1252], ["N", 0.8333, 0.5, 0.1252], ["N", 0.0, 0.8333, 0.1252], ["N", 1.0, 0.3333, 0.1252], ["Ga", 0.1667, 0.6667, 0.1672], ["Ga", 0.3333, 1.0, 0.1672], ["Ga", 0.1667, 0.1667, 0.1672], ["Ga", 0.3333, 0.5, 0.1672], ["Ga", 0.5, 0.8333, 0.1672], ["Ga", 0.5, 0.3333, 0.1672], ["Ga", 0.6667, 0.6667, 0.1672], ["Ga", 0.8333, 1.0, 0.1672], ["Ga", 0.6667, 0.1667, 0.1672], ["Ga", 0.8333, 0.5, 0.1672], ["Ga", 0.0, 0.8333, 0.1672], ["Ga", 1.0, 0.3333, 0.1672], ["N", 0.0, 0.5, 0.181], ["N", 0.1667, 0.8333, 0.181], ["N", 0.0, 0.0, 0.181], ["N", 0.1667, 0.3333, 0.181], ["N", 0.3333, 0.6667, 0.181], ["N", 0.3333, 0.1667, 0.181], ["N", 0.5, 0.5, 0.181], ["N", 0.6667, 0.8333, 0.181], ["N", 0.5, 0.0, 0.181], ["N", 0.6667, 0.3333, 0.181], ["N", 0.8333, 0.6667, 0.181], ["N", 0.8333, 0.1667, 0.181], ["Ga", 0.0, 0.5, 0.223], ["Ga", 0.1667, 0.8333, 0.223], ["Ga", 0.0, 0.0, 0.223], ["Ga", 0.1667, 0.3333, 0.223], ["Ga", 0.3333, 0.6667, 0.223], ["Ga", 0.3333, 0.1667, 0.223], ["Ga", 0.5, 0.5, 0.223], ["Ga", 0.6667, 0.8333, 0.223], ["Ga", 0.5, 0.0, 0.223], ["Ga", 0.6667, 0.3333, 0.223], ["Ga", 0.8333, 0.6667, 0.223], ["Ga", 0.8333, 0.1667, 0.223], ["N", 0.1667, 0.6667, 0.2367], ["N", 0.3333, 1.0, 0.2367], ["N", 0.1667, 0.1667, 0.2367], ["N", 0.3333, 0.5, 0.2367], ["N", 0.5, 0.8333, 0.2367], ["N", 0.5, 0.3333, 0.2367], ["N", 0.6667, 0.6667, 0.2367], ["N", 0.8333, 1.0, 0.2367], ["N", 0.6667, 0.1667, 0.2367], ["N", 0.8333, 0.5, 0.2367], ["N", 0.0, 0.8333, 0.2367], ["N", 1.0, 0.3333, 0.2367], ["H", 0.3333, 1.0, 0.2586], ["H", 0.1667, 0.1667, 0.2586], ["H", 0.3333, 0.5, 0.2586], ["H", 0.5, 0.8333, 0.2586], ["H", 0.6667, 0.6667, 0.2586], ["H", 0.6667, 0.1667, 0.2586], ["H", 0.8333, 0.5, 0.2586], ["H", 0.0, 0.8333, 0.2586], ["H", 1.0, 0.3333, 0.2586], ["O", 0.8159, 0.3336, 0.8104], ["O", 0.2573, 0.4812, 0.767], ["La", 0.8347, 0.2718, 0.8654], ["O", 0.1967, 0.3487, 0.6441], ["O", 0.7851, 0.964, 0.6914], ["O", 0.3973, 0.34, 0.7624], ["Nb", 0.7846, 0.0231, 0.7311], ["O", 0.7467, 0.5625, 0.8458], ["Nb", 0.4625, 0.853, 0.9395], ["O", 0.8554, 0.1851, 0.6405], ["O", 0.2761, 0.8745, 0.6939], ["O", 0.8899, 0.3313, 0.9098], ["O", 0.9875, 0.8838, 0.6888], ["Nb", 0.3547, 0.8433, 0.6616], ["O", 0.8202, 0.6564, 0.9596], ["O", 0.6233, 0.4202, 0.7224], ["O", 0.1776, 0.802, 0.641], ["O", 0.3416, 0.6954, 0.9603], ["O", 0.4563, 0.785, 0.6856], ["O", 0.0667, 0.3998, 0.8467], ["O", 0.155, 0.3037, 0.9611], ["O", 0.8905, 0.6678, 0.7265], ["O", 0.1155, 0.1621, 0.904], ["Nb", 0.2262, 0.307, 0.7489], ["La", 0.8835, 0.6066, 0.8032], ["O", 0.1163, 0.6404, 0.7947], ["O", 0.3684, 0.6799, 0.8543], ["O", 0.013, 0.6834, 0.8479], ["O", 0.4641, 0.4849, 0.9592], ["O", 0.3865, 0.3393, 0.6876], ["Nb", 0.3138, 0.3543, 0.9362], ["O", 0.3632, 0.9189, 0.9152], ["O", 0.4078, 0.7798, 0.7839], ["La", 0.5191, 0.1959, 0.9254], ["O", 0.3091, 0.9121, 0.827], ["O", 0.5242, 0.0228, 0.9611], ["O", 0.6163, 0.2921, 0.877], ["O", 0.3205, 0.1548, 0.641], ["O", 0.5161, 0.4662, 0.64], ["La", 0.4289, 0.5656, 0.6712], ["Nb", 0.6932, 0.6009, 0.7315], ["O", 0.852, 0.9134, 0.7477], ["O", 0.8553, 0.6964, 0.6434], ["O", 0.8722, 0.8487, 0.8508], ["Nb", 0.6898, 0.1506, 0.7981], ["O", 0.6605, 0.058, 0.8325], ["La", 0.8984, 0.9561, 0.8021], ["Nb", 0.023, 0.4248, 0.7189], ["Nb", 0.9068, 0.7134, 0.8766], ["O", 0.7951, 0.097, 0.775], ["O", 0.8619, 0.2554, 0.9658], ["Nb", 0.8129, 0.8339, 0.6664], ["O", 0.9651, 0.9918, 0.6414], ["O", 0.5393, 0.6462, 0.7378], ["O", 0.6638, 0.8016, 0.6405], ["La", 0.0628, 0.8974, 0.739], ["O", 0.1164, 0.7673, 0.9625], ["O", 0.1719, 0.3718, 0.7128], ["O", 0.5653, 0.6042, 0.8827], ["O", 0.0842, 0.2029, 0.7741], ["La", 0.6205, 0.8247, 0.8587], ["O", 0.5453, 0.1464, 0.7787], ["O", 0.9531, 0.4154, 0.7543], ["O", 0.453, 0.4097, 0.8409], ["O", 0.2052, 0.1417, 0.726], ["O", 0.5527, 0.8282, 0.9085], ["La", 0.2381, 0.7893, 0.8704], ["O", 0.8463, 0.061, 0.8813], ["La", 0.4523, 0.189, 0.737], ["O", 0.3243, 0.1736, 0.9557], ["O", 0.6931, 0.6756, 0.6903], ["La", 0.1096, 0.9231, 0.9327], ["La", 0.1181, 0.1695, 0.6752], ["O", 0.0365, 0.6987, 0.9039], ["Nb", 0.2701, 0.8215, 0.793], ["O", 0.3238, 0.6697, 0.6406], ["La", 0.9185, 0.1432, 0.934], ["La", 0.7258, 0.1792, 0.6746], ["Nb", 0.588, 0.448, 0.8689], ["La", 0.2821, 0.4489, 0.8666], ["O", 0.6662, 0.3493, 0.9577], ["O", 0.6535, 0.3173, 0.6421], ["O", 0.2801, 0.9118, 0.7571], ["Nb", 0.4781, 0.2853, 0.6613], ["O", 0.1489, 0.6144, 0.713], ["O", 0.4975, 0.9973, 0.6416], ["O", 0.7674, 0.5581, 0.9006], ["O", 0.4279, 0.3377, 0.9052], ["O", 0.009, 0.8365, 0.7873], ["La", 0.9045, 0.5125, 0.9385], ["La", 0.0615, 0.3952, 0.798], ["O", 0.6407, 0.8525, 0.9601], ["O", 0.9826, 0.9959, 0.9605], ["La", 0.3832, 0.7722, 0.7321], ["O", 0.7015, 0.5912, 0.7727], ["O", 0.0555, 0.126, 0.8387], ["Nb", 0.0082, 0.0329, 0.8731], ["O", 0.5135, 0.1799, 0.6886], ["O", 0.1129, 0.9328, 0.8775], ["O", 0.8844, 0.8447, 0.9051], ["O", 0.2749, 0.4689, 0.9148], ["La", 0.6706, 0.6891, 0.9305], ["O", 0.6048, 0.9919, 0.7293], ["La", 0.9997, 0.6765, 0.6793], ["O", 0.6646, 0.7914, 0.8111], ["O", 0.9053, 0.4221, 0.6895], ["O", 0.9023, 0.2017, 0.7158], ["La", 0.5013, 0.5976, 0.7882]]}, "structure_after_r2scan": {"lattice_angstrom": [[9.567, 5.524, 0.0], [-9.567, 5.524, 0.0], [0.0, 0.0, 46.587]], "sites_fractional": [["Ga", 0.002, 0.4974, 0.5949], ["Ga", 0.1679, 0.8304, 0.6027], ["Ga", 0.9971, 0.9986, 0.6028], ["Ga", 0.1724, 0.3345, 0.606], ["Ga", 0.3341, 0.6636, 0.6011], ["Ga", 0.3301, 0.1619, 0.6006], ["Ga", 0.5047, 0.4962, 0.6026], ["Ga", 0.6685, 0.8318, 0.6016], ["Ga", 0.5041, 0.0006, 0.6016], ["Ga", 0.6679, 0.3305, 0.6024], ["Ga", 0.8375, 0.672, 0.6047], ["Ga", 0.8378, 0.1651, 0.6022], ["N", 0.1681, 0.665, 0.5872], ["N", 0.3344, 0.9968, 0.5885], ["N", 0.1653, 0.1664, 0.5891], ["N", 0.3376, 0.4982, 0.5892], ["N", 0.5012, 0.8322, 0.5883], ["N", 0.5005, 0.3284, 0.588], ["N", 0.6697, 0.6636, 0.5887], ["N", 0.8328, 0.9983, 0.5875], ["N", 0.67, 0.1666, 0.5883], ["N", 0.8347, 0.5014, 0.5897], ["N", 0.004, 0.834, 0.5889], ["N", 0.0072, 0.3333, 0.5883], ["Ga", 0.1684, 0.6683, 0.5455], ["Ga", 0.3335, 0.9996, 0.5466], ["Ga", 0.1658, 0.1669, 0.5472], ["Ga", 0.3336, 0.4989, 0.5472], ["Ga", 0.5008, 0.8335, 0.5466], ["Ga", 0.4998, 0.3329, 0.5465], ["Ga", 0.667, 0.6661, 0.547], ["Ga", 0.8333, 0.9995, 0.5464], ["Ga", 0.6671, 0.1665, 0.5467], ["Ga", 0.8316, 0.5008, 0.5464], ["Ga", 0.0004, 0.8337, 0.5472], ["Ga", 0.0016, 0.3314, 0.5461], ["N", 0.0, 0.5, 0.5328], ["N", 0.1667, 0.8333, 0.5328], ["N", 0.0, 0.0, 0.5328], ["N", 0.1667, 0.3333, 0.5328], ["N", 0.3333, 0.6667, 0.5328], ["N", 0.3333, 0.1667, 0.5328], ["N", 0.5, 0.5, 0.5328], ["N", 0.6667, 0.8333, 0.5328], ["N", 0.5, 0.0, 0.5328], ["N", 0.6667, 0.3333, 0.5328], ["N", 0.8333, 0.6667, 0.5328], ["N", 0.8333, 0.1667, 0.5328], ["Ga", 0.0, 0.5, 0.4908], ["Ga", 0.1667, 0.8333, 0.4908], ["Ga", 0.0, 0.0, 0.4908], ["Ga", 0.1667, 0.3333, 0.4908], ["Ga", 0.3333, 0.6667, 0.4908], ["Ga", 0.3333, 0.1667, 0.4908], ["Ga", 0.5, 0.5, 0.4908], ["Ga", 0.6667, 0.8333, 0.4908], ["Ga", 0.5, 0.0, 0.4908], ["Ga", 0.6667, 0.3333, 0.4908], ["Ga", 0.8333, 0.6667, 0.4908], ["Ga", 0.8333, 0.1667, 0.4908], ["N", 0.1667, 0.6667, 0.477], ["N", 0.3333, 1.0, 0.477], ["N", 0.1667, 0.1667, 0.477], ["N", 0.3333, 0.5, 0.477], ["N", 0.5, 0.8333, 0.477], ["N", 0.5, 0.3333, 0.477], ["N", 0.6667, 0.6667, 0.477], ["N", 0.8333, 1.0, 0.477], ["N", 0.6667, 0.1667, 0.477], ["N", 0.8333, 0.5, 0.477], ["N", 0.0, 0.8333, 0.477], ["N", 1.0, 0.3333, 0.477], ["Ga", 0.1667, 0.6667, 0.435], ["Ga", 0.3333, 1.0, 0.435], ["Ga", 0.1667, 0.1667, 0.435], ["Ga", 0.3333, 0.5, 0.435], ["Ga", 0.5, 0.8333, 0.435], ["Ga", 0.5, 0.3333, 0.435], ["Ga", 0.6667, 0.6667, 0.435], ["Ga", 0.8333, 1.0, 0.435], ["Ga", 0.6667, 0.1667, 0.435], ["Ga", 0.8333, 0.5, 0.435], ["Ga", 0.0, 0.8333, 0.435], ["Ga", 1.0, 0.3333, 0.435], ["N", 0.0, 0.5, 0.4213], ["N", 0.1667, 0.8333, 0.4213], ["N", 0.0, 0.0, 0.4213], ["N", 0.1667, 0.3333, 0.4213], ["N", 0.3333, 0.6667, 0.4213], ["N", 0.3333, 0.1667, 0.4213], ["N", 0.5, 0.5, 0.4213], ["N", 0.6667, 0.8333, 0.4213], ["N", 0.5, 0.0, 0.4213], ["N", 0.6667, 0.3333, 0.4213], ["N", 0.8333, 0.6667, 0.4213], ["N", 0.8333, 0.1667, 0.4213], ["Ga", 0.0, 0.5, 0.3793], ["Ga", 0.1667, 0.8333, 0.3793], ["Ga", 0.0, 0.0, 0.3793], ["Ga", 0.1667, 0.3333, 0.3793], ["Ga", 0.3333, 0.6667, 0.3793], ["Ga", 0.3333, 0.1667, 0.3793], ["Ga", 0.5, 0.5, 0.3793], ["Ga", 0.6667, 0.8333, 0.3793], ["Ga", 0.5, 0.0, 0.3793], ["Ga", 0.6667, 0.3333, 0.3793], ["Ga", 0.8333, 0.6667, 0.3793], ["Ga", 0.8333, 0.1667, 0.3793], ["N", 0.1667, 0.6667, 0.3655], ["N", 0.3333, 1.0, 0.3655], ["N", 0.1667, 0.1667, 0.3655], ["N", 0.3333, 0.5, 0.3655], ["N", 0.5, 0.8333, 0.3655], ["N", 0.5, 0.3333, 0.3655], ["N", 0.6667, 0.6667, 0.3655], ["N", 0.8333, 1.0, 0.3655], ["N", 0.6667, 0.1667, 0.3655], ["N", 0.8333, 0.5, 0.3655], ["N", 0.0, 0.8333, 0.3655], ["N", 1.0, 0.3333, 0.3655], ["H", 0.3333, 1.0, 0.3436], ["H", 0.1667, 0.1667, 0.3436], ["H", 0.3333, 0.5, 0.3436], ["H", 0.5, 0.8333, 0.3436], ["H", 0.6667, 0.6667, 0.3436], ["H", 0.6667, 0.1667, 0.3436], ["H", 0.8333, 0.5, 0.3436], ["H", 0.0, 0.8333, 0.3436], ["H", 1.0, 0.3333, 0.3436], ["Ga", 0.9932, 0.4806, 0.0032], ["Ga", 0.1546, 0.8206, 0.9993], ["Ga", 0.9944, 0.0035, 0.9995], ["Ga", 0.1689, 0.3308, 0.0021], ["Ga", 0.331, 0.6693, 0.0], ["Ga", 0.3293, 0.1657, 0.9966], ["Ga", 0.4966, 0.5005, 0.9992], ["Ga", 0.6622, 0.8422, 0.9993], ["Ga", 0.502, 0.0062, 0.001], ["Ga", 0.665, 0.3378, 0.9972], ["Ga", 0.8319, 0.6721, 0.9991], ["Ga", 0.8388, 0.1908, 0.0027], ["N", 0.1596, 0.6568, 0.0138], ["N", 0.3271, 0.9967, 0.0115], ["N", 0.1676, 0.1638, 0.0139], ["N", 0.3334, 0.5036, 0.0134], ["N", 0.4948, 0.8366, 0.0146], ["N", 0.4963, 0.333, 0.0123], ["N", 0.6624, 0.6709, 0.0126], ["N", 0.8293, 0.0113, 0.0127], ["N", 0.6646, 0.1744, 0.0142], ["N", 0.8328, 0.5023, 0.013], ["N", 0.9956, 0.8367, 0.0139], ["N", 0.011, 0.3311, 0.0189], ["Ga", 0.1662, 0.6657, 0.0557], ["Ga", 0.3319, 0.0001, 0.0545], ["Ga", 0.1671, 0.1656, 0.0554], ["Ga", 0.3334, 0.5007, 0.0555], ["Ga", 0.4996, 0.8338, 0.0559], ["Ga", 0.4991, 0.3327, 0.0546], ["Ga", 0.6658, 0.6671, 0.0549], ["Ga", 0.8331, 0.0014, 0.0551], ["Ga", 0.6661, 0.1679, 0.0559], ["Ga", 0.8325, 0.5003, 0.0553], ["Ga", 0.9992, 0.8338, 0.0553], ["Ga", 0.0019, 0.3332, 0.0587], ["N", 0.0, 0.5, 0.0695], ["N", 0.1667, 0.8333, 0.0695], ["N", 0.0, 0.0, 0.0695], ["N", 0.1667, 0.3333, 0.0695], ["N", 0.3333, 0.6667, 0.0695], ["N", 0.3333, 0.1667, 0.0695], ["N", 0.5, 0.5, 0.0695], ["N", 0.6667, 0.8333, 0.0695], ["N", 0.5, 0.0, 0.0695], ["N", 0.6667, 0.3333, 0.0695], ["N", 0.8333, 0.6667, 0.0695], ["N", 0.8333, 0.1667, 0.0695], ["Ga", 0.0, 0.5, 0.1115], ["Ga", 0.1667, 0.8333, 0.1115], ["Ga", 0.0, 0.0, 0.1115], ["Ga", 0.1667, 0.3333, 0.1115], ["Ga", 0.3333, 0.6667, 0.1115], ["Ga", 0.3333, 0.1667, 0.1115], ["Ga", 0.5, 0.5, 0.1115], ["Ga", 0.6667, 0.8333, 0.1115], ["Ga", 0.5, 0.0, 0.1115], ["Ga", 0.6667, 0.3333, 0.1115], ["Ga", 0.8333, 0.6667, 0.1115], ["Ga", 0.8333, 0.1667, 0.1115], ["N", 0.1667, 0.6667, 0.1252], ["N", 0.3333, 1.0, 0.1252], ["N", 0.1667, 0.1667, 0.1252], ["N", 0.3333, 0.5, 0.1252], ["N", 0.5, 0.8333, 0.1252], ["N", 0.5, 0.3333, 0.1252], ["N", 0.6667, 0.6667, 0.1252], ["N", 0.8333, 1.0, 0.1252], ["N", 0.6667, 0.1667, 0.1252], ["N", 0.8333, 0.5, 0.1252], ["N", 0.0, 0.8333, 0.1252], ["N", 1.0, 0.3333, 0.1252], ["Ga", 0.1667, 0.6667, 0.1672], ["Ga", 0.3333, 1.0, 0.1672], ["Ga", 0.1667, 0.1667, 0.1672], ["Ga", 0.3333, 0.5, 0.1672], ["Ga", 0.5, 0.8333, 0.1672], ["Ga", 0.5, 0.3333, 0.1672], ["Ga", 0.6667, 0.6667, 0.1672], ["Ga", 0.8333, 1.0, 0.1672], ["Ga", 0.6667, 0.1667, 0.1672], ["Ga", 0.8333, 0.5, 0.1672], ["Ga", 0.0, 0.8333, 0.1672], ["Ga", 1.0, 0.3333, 0.1672], ["N", 0.0, 0.5, 0.181], ["N", 0.1667, 0.8333, 0.181], ["N", 0.0, 0.0, 0.181], ["N", 0.1667, 0.3333, 0.181], ["N", 0.3333, 0.6667, 0.181], ["N", 0.3333, 0.1667, 0.181], ["N", 0.5, 0.5, 0.181], ["N", 0.6667, 0.8333, 0.181], ["N", 0.5, 0.0, 0.181], ["N", 0.6667, 0.3333, 0.181], ["N", 0.8333, 0.6667, 0.181], ["N", 0.8333, 0.1667, 0.181], ["Ga", 0.0, 0.5, 0.223], ["Ga", 0.1667, 0.8333, 0.223], ["Ga", 0.0, 0.0, 0.223], ["Ga", 0.1667, 0.3333, 0.223], ["Ga", 0.3333, 0.6667, 0.223], ["Ga", 0.3333, 0.1667, 0.223], ["Ga", 0.5, 0.5, 0.223], ["Ga", 0.6667, 0.8333, 0.223], ["Ga", 0.5, 0.0, 0.223], ["Ga", 0.6667, 0.3333, 0.223], ["Ga", 0.8333, 0.6667, 0.223], ["Ga", 0.8333, 0.1667, 0.223], ["N", 0.1667, 0.6667, 0.2367], ["N", 0.3333, 1.0, 0.2367], ["N", 0.1667, 0.1667, 0.2367], ["N", 0.3333, 0.5, 0.2367], ["N", 0.5, 0.8333, 0.2367], ["N", 0.5, 0.3333, 0.2367], ["N", 0.6667, 0.6667, 0.2367], ["N", 0.8333, 1.0, 0.2367], ["N", 0.6667, 0.1667, 0.2367], ["N", 0.8333, 0.5, 0.2367], ["N", 0.0, 0.8333, 0.2367], ["N", 1.0, 0.3333, 0.2367], ["H", 0.3333, 1.0, 0.2586], ["H", 0.1667, 0.1667, 0.2586], ["H", 0.3333, 0.5, 0.2586], ["H", 0.5, 0.8333, 0.2586], ["H", 0.6667, 0.6667, 0.2586], ["H", 0.6667, 0.1667, 0.2586], ["H", 0.8333, 0.5, 0.2586], ["H", 0.0, 0.8333, 0.2586], ["H", 1.0, 0.3333, 0.2586], ["O", 0.8125, 0.3383, 0.8093], ["O", 0.2601, 0.4708, 0.7675], ["La", 0.8361, 0.2781, 0.8654], ["O", 0.193, 0.343, 0.6451], ["O", 0.8058, 0.9784, 0.692], ["O", 0.3984, 0.3271, 0.7633], ["Nb", 0.7859, 0.0273, 0.7319], ["O", 0.7482, 0.5724, 0.8466], ["Nb", 0.4632, 0.8599, 0.9395], ["O", 0.8563, 0.1889, 0.64], ["O", 0.2836, 0.8692, 0.6945], ["O", 0.865, 0.3242, 0.9117], ["O", 0.9948, 0.8866, 0.689], ["Nb", 0.3619, 0.8385, 0.6621], ["O", 0.8109, 0.6612, 0.9603], ["O", 0.6271, 0.4118, 0.722], ["O", 0.184, 0.8024, 0.6412], ["O", 0.3411, 0.703, 0.9604], ["O", 0.4657, 0.7803, 0.6849], ["O", 0.0647, 0.4092, 0.8463], ["O", 0.1586, 0.3124, 0.9625], ["O", 0.8955, 0.6651, 0.726], ["O", 0.119, 0.1745, 0.9074], ["Nb", 0.2274, 0.2958, 0.7501], ["La", 0.8878, 0.6106, 0.8045], ["O", 0.1225, 0.6407, 0.7986], ["O", 0.3643, 0.6943, 0.856], ["O", 0.0149, 0.7088, 0.8478], ["O", 0.4589, 0.4829, 0.9592], ["O", 0.3871, 0.3296, 0.6894], ["Nb", 0.3091, 0.3521, 0.9354], ["O", 0.3654, 0.9308, 0.9157], ["O", 0.4139, 0.7703, 0.7833], ["La", 0.5197, 0.2002, 0.9245], ["O", 0.325, 0.9219, 0.8258], ["O", 0.5344, 0.0321, 0.961], ["O", 0.6149, 0.2973, 0.8755], ["O", 0.3263, 0.1564, 0.6411], ["O", 0.5061, 0.4669, 0.6417], ["La", 0.3845, 0.5358, 0.6738], ["Nb", 0.6947, 0.5923, 0.7309], ["O", 0.8483, 0.9155, 0.7489], ["O", 0.8603, 0.6963, 0.6438], ["O", 0.8699, 0.8644, 0.8526], ["Nb", 0.688, 0.1528, 0.7985], ["O", 0.6758, 0.0656, 0.8334], ["La", 0.8926, 0.9594, 0.8035], ["Nb", 0.0316, 0.4231, 0.7165], ["Nb", 0.8988, 0.7199, 0.8771], ["O", 0.798, 0.1083, 0.7749], ["O", 0.9042, 0.3397, 0.9726], ["Nb", 0.8154, 0.8356, 0.6677], ["O", 0.9766, 0.9939, 0.6414], ["O", 0.5379, 0.6316, 0.737], ["O", 0.6818, 0.8185, 0.6403], ["La", 0.0564, 0.8911, 0.7413], ["O", 0.1086, 0.7697, 0.9622], ["O", 0.1674, 0.3485, 0.7129], ["O", 0.5596, 0.6107, 0.8816], ["O", 0.0837, 0.1939, 0.7751], ["La", 0.6128, 0.8296, 0.8584], ["O", 0.5363, 0.1323, 0.7794], ["O", 0.988, 0.4524, 0.7521], ["O", 0.4518, 0.4189, 0.8402], ["O", 0.2092, 0.1291, 0.7275], ["O", 0.5513, 0.8326, 0.9087], ["La", 0.2355, 0.8101, 0.8701], ["O", 0.8536, 0.079, 0.8861], ["La", 0.4504, 0.1786, 0.7363], ["O", 0.3217, 0.1728, 0.9555], ["O", 0.7035, 0.6804, 0.6911], ["La", 0.104, 0.9315, 0.9334], ["La", 0.1241, 0.1509, 0.6759], ["O", 0.0298, 0.7036, 0.9031], ["Nb", 0.2802, 0.8164, 0.7936], ["O", 0.3233, 0.6639, 0.6404], ["La", 0.9375, 0.179, 0.9353], ["La", 0.7323, 0.1856, 0.6747], ["Nb", 0.5841, 0.4519, 0.8687], ["La", 0.2856, 0.4667, 0.8664], ["O", 0.6581, 0.3479, 0.9579], ["O", 0.6569, 0.3232, 0.6419], ["O", 0.2737, 0.893, 0.7571], ["Nb", 0.4827, 0.2881, 0.6616], ["O", 0.1841, 0.5957, 0.7036], ["O", 0.5021, 0.995, 0.6419], ["O", 0.7571, 0.5618, 0.9008], ["O", 0.4335, 0.349, 0.9049], ["O", 0.9995, 0.8385, 0.789], ["La", 0.8957, 0.5223, 0.9386], ["La", 0.059, 0.3916, 0.7971], ["O", 0.6337, 0.8503, 0.9607], ["O", 0.9784, 0.0103, 0.9607], ["La", 0.3867, 0.7656, 0.7316], ["O", 0.7053, 0.5854, 0.7722], ["O", 0.0479, 0.138, 0.8407], ["Nb", 0.0052, 0.0435, 0.8747], ["O", 0.5169, 0.1775, 0.6877], ["O", 0.118, 0.9534, 0.8795], ["O", 0.8807, 0.847, 0.9058], ["O", 0.2692, 0.4693, 0.9151], ["La", 0.6597, 0.6898, 0.9302], ["O", 0.6038, 0.986, 0.729], ["La", 0.0076, 0.6804, 0.6787], ["O", 0.6605, 0.7855, 0.8119], ["O", 0.9116, 0.4287, 0.6885], ["O", 0.8917, 0.212, 0.718], ["La", 0.5053, 0.5879, 0.7883]]}, "definitions": "The barrier for holes is the channel's valence edge less the insulator's, and that for electrons is the insulator's conduction edge less the channel's. By our own rule, the glass's valence edge passes over one filled level for every 20 anions, which in oxides usually puts it 0.2 to 0.7 eV under the highest, and with nitrogen can put it further. Its conduction edge passes over up to as many empty levels that are spread over fewer than ten atoms.", "run_times": ["r²SCAN and HSE06 on the channel's crystal (4 atoms): 11 s on 16 vCPUs (Intel Xeon).", "melt, quench and vibrations of the glass with PET-MAD, 6 runs (93 atoms): 1,767 to 1,867 s each on 4 vCPUs (AMD EPYC).", "r²SCAN relaxation of the glass in the DFT code, 6 runs (93 atoms): 108 to 1,068 s each on 16 vCPUs (AMD EPYC, Intel Xeon).", "levels of the glass in the DFT code, once with HSE06 and twice with dielectric-dependent PBE0, 6 runs (93 atoms): 224 to 519 s each on 16 vCPUs (AMD EPYC, Intel Xeon).", "melt and quench of the insulator on the channel with PET-MAD, 10 runs (276 atoms): 713 to 1,403 s each on 16 vCPUs (AMD EPYC, Intel Xeon).", "r²SCAN relaxation of the stack in the DFT code, 10 runs (366 atoms): 435 to 1,606 s each on 16 vCPUs (AMD EPYC, Intel Xeon)."]}